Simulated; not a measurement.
{"formula": "Fr2YbF4", "space_group": "I4/mmm", "property": "band gap", "method": {"name": "HSE06, without phonons or spin–orbit coupling", "program": "dft", "known_error": "In our tests on two compounds of divalent ytterbium, HSE06's gap without spin–orbit coupling was 0.3 and 0.85 eV narrower than the measured one."}, "notes": ["HSE06 with spin–orbit coupling isn't set up here for magnets.", "Spin–orbit coupling, which is left out, may change this gap.", "The remaining notes are on the crystal's structure and ground state.", "Nearly all the compounds of Fr from which the hull is built are copies of like elements' compounds, so a missing competing phase is likelier than usual.", "r²SCAN binds trivalent Yb too weakly, by about 0.6 eV for each Yb atom beyond its usual error, and divalent YbCl₂ by 0.4, in our tests against measurement.", "r²SCAN can give a metal moments that are too large, or that the real one lacks, and can choose the wrong order."], "caution": "Some of these results are doubtful; see the notes after them.", "structure": {"cell": {"a": 4.587, "c": 15.45}, "sites": [["Fr", "4e", 0, 0, 0.3486], ["Yb", "2a", 0, 0, 0], ["F", "4c", 0, 0.5, 0], ["F", "4e", 0, 0, 0.147]], "relaxed_in": "r²SCAN", "starting_structure": "a guess, made by putting other elements into another crystal's structure, with its cell estimated from like compounds, by learned potentials and a fit to DFT's volumes"}, "values": {"band_gap_eV": 0.65, "gap_type": "direct", "valence_top_at": "Γ", "conduction_bottom_at": "Γ", "least_direct_gap_eV": 0.65, "band_gap_with_spin_orbit_eV": null}, "ground_state": {"method": "r²SCAN", "program": "dft", "energy_above_hull_meV_per_atom": 0, "band_gap_eV": 0.0, "band_gap_with_spin_orbit_eV": 0.0, "magnetic_order": "ferromagnetic", "kind_of_order_is_decided_in_this_method": false}, "notes_on_the_results": {"notes": ["HSE06 loses the moments that r²SCAN has, so its result is for a state without any.", "The structure was relaxed as a metal's, since r²SCAN leaves it no gap.", "The remaining notes are on the crystal's structure and ground state.", "The magnetic order is undecided, since no order with opposed spins was tried.", "r²SCAN puts ytterbium's filled 4f states too high, which often closes a gap, and then makes its magnetic order unreliable. In that functional the crystal's electrons nearly fill whole bands, so the real one may well be a semiconductor.", "Spin–orbit coupling takes the ground state's density of states at the Fermi level from 0.55 to 0.38 per eV per atom. So large a change may come from a sharp peak, and is then unreliable.", "Its moment on Yb probably comes from its 4f states lying too high, since divalent Yb has none."]}, "run_times": {"this_property": ["HSE06 single point with band energies, 2 runs (7 atoms, 147 k-points, spin-polarised): 7.3 min (bands at 3 k-points) and 14 min (bands at 8 k-points) on 32 vCPUs (Intel Xeon)."]}}